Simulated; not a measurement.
{"formula": "Sr2InGeS5", "space_group": "Cmc2_1", "property": "orbital make-up of the electronic states", "method": {"name": "r²SCAN, with Löwdin's projections of the states", "program": "our DFT code", "known_error": "In our tests on 61 crystals, our DFT code and VASP agreed within 0.05 eV on a centre and 1 point on a share nine times in ten, but another choice of orbitals often changes a share by 10 to 60% of itself, and typically moves a centre by 0.1 eV, or by 0.3 for an early metal's d and 0.7 for a metal's p."}, "notes": ["Our DFT code projects the states on free atoms' orbitals, made orthogonal by Löwdin's method, and our own script averages over energy, so counts and shares are approximate.", "A shell's centre is the mean energy of the middle 80% of its filled states, over all its element's atoms, and its marks are the means around their 10% and 90% points. Its count includes its share of the bonds, so a formally empty shell has one too.", "Energies are from the Fermi level, and states are counted down to −17 eV. A shell may have gaps between its marks, so its centre is a mean and needn't be a level. Weight in a distant band can pull a mark far out, and the centre too.", "Densities of states are of both spins, and are converged to about 5%, except beside narrow peaks and in dips. Those at the Fermi level are averaged over about 0.1 eV, so beside a steep edge they take in its tail.", "The rest of the states lies in shells that aren't named, such as most elements' outer s, or in no orbital, as between the atoms. Most metals' empty p shells aren't projected on, so their neighbours' counts and shares take in part of that weight.", "The empty d shell of Sr is projected on for the shares, and not for the counts.", "The d shell of Sr is wide enough to take in part of the neighbours' states, so its weight at the Fermi level can be too high.", "These states are calculated without spin–orbit coupling, which would split In 5p."], "values": {"filled_shells": {"In 5s": {"electrons_per_atom": 1.0, "centre_eV": -7.34, "lower_mark_eV": -13.6, "upper_mark_eV": -4.1}, "In 5p": {"electrons_per_atom": 1.5, "centre_eV": null, "lower_mark_eV": null, "upper_mark_eV": -3.6}, "Ge 4s": {"electrons_per_atom": 1.4, "centre_eV": -9.61, "lower_mark_eV": -15.6, "upper_mark_eV": -1.4}, "Ge 4p": {"electrons_per_atom": 2.2, "centre_eV": null, "lower_mark_eV": null, "upper_mark_eV": -2.6}, "S 3p": {"electrons_per_atom": 4.9, "centre_eV": -3.81, "lower_mark_eV": -6.4, "upper_mark_eV": -2.5}}, "states_at_the_fermi_level_per_eV_per_atom": 0.06, "mean_states_per_eV_per_atom_in_ranges_from_the_fermi_level": {"−1.5 to 0 eV": 0.046, "−0.3 to 0 eV": 0.045, "0 to 0.3 eV": 0.088, "0 to 1.5 eV": 0.2}, "shares_at_the_fermi_level_percent": {"S 3p": 34, "In 5s": 19, "Ge 4s": 17, "Ge 4p": 10, "Sr 4d": 7, "In 5p": 2, "the rest": 11}, "states_at_the_fermi_level_per_eV_per_atom_of_its_element": {"Sr 4d": 0.019, "In 5s": 0.1, "In 5p": 0.01, "Ge 4s": 0.091, "Ge 4p": 0.055, "S 3p": 0.036}}, "structure": {"cell": {"a": 4.169, "b": 17.236, "c": 11.89}, "sites": [["Sr", "4a", 0, 0.1169, 0], ["Sr", "4a", 0, 0.1247, 0.3639], ["In", "4a", 0, 0.2116, 0.6546], ["Ge", "4a", 0, 0.4388, 0.2413], ["S", "4a", 0, 0.0475, 0.6585], ["S", "4a", 0, 0.2935, 0.0153], ["S", "4a", 0, 0.3132, 0.3098], ["S", "4a", 0, 0.3553, 0.6787], ["S", "4a", 0, 0.4994, 0.4083]], "relaxed_in": "r²SCAN", "starting_structure": "a calculated one from the Alexandria database"}, "ground_state": {"method": "r²SCAN", "program": "our DFT code", "energy_above_hull_meV_per_atom": 63, "magnetic_order": "none"}, "notes_on_the_results": {"notes": ["Part of In 5p lies far down, among the s bands, which pull its lower mark down to −14.4 eV, and can pull its centre too, which comes out at −7.46 eV, so neither is given as a value.", "Part of Ge 4p lies far down, among the s bands, which pull its lower mark down to −14.4 eV, and can pull its centre too, which comes out at −7.36 eV, so neither is given as a value.", "Within 1.5 eV of the Fermi level the density of states, per eV and atom and averaged over about 0.1 eV, is highest (0.38) at +0.70 eV. It stays above half of that from +0.43 to +1.23 eV. Within 1.5 eV of the Fermi level it is lowest (0.039) at −0.40 eV."]}, "run_times": {"this_property": ["Our DFT code, r²SCAN single point with density of states, 2 runs (18 atoms, 243 k-points, 1,536-point k-mesh for the density of states): 2.6 to 2.9 min each on 16 vCPUs (AMD EPYC).", "Of these, the runs added for the analysis of the shells (methods run: r²SCAN) used 47 vCPU-minutes.", "Of these, the runs added for the analysis of the Fermi level (methods run: r²SCAN) used 41 vCPU-minutes.", "A calculation may also rest on runs that weren't added for it."]}}